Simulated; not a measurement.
{"formula": "Ta2Se3", "space_group": "P2_1/m", "property": "electron–phonon coupling and superconductivity", "method": {"name": "An attempt at harmonic phonons and their coupling to the electrons by linear response in r²SCAN, without spin–orbit coupling", "program": "dft", "known_error": "In our tests, several metals that have been made had an imaginary phonon in PBEsol, and of the 48 that didn't, three had one in r²SCAN."}, "notes": ["The remaining notes are on the crystal's structure and ground state.", "A real form can lie above another if it is made at high pressure or temperature. DFT can also misrank two forms, as r²SCAN puts rutile above anatase, and hcp Co above bcc."], "caution": "The crystal's structure or ground state is in some doubt; see the notes after the results.", "values": {"electron_phonon_coupling_lambda": null, "superconducting_temperature_K": null}, "structure": {"cell": {"a": 6.608, "b": 3.427, "c": 9.282, "beta": 104.54}, "sites": [["Ta", "2e", 0.1141, 0.25, 0.1331], ["Ta", "2e", 0.3245, 0.25, 0.5008], ["Se", "2e", 0.5251, 0.25, 0.2953], ["Se", "2e", 0.729, 0.25, 0.0125], ["Se", "2e", 0.9666, 0.25, 0.6579]], "relaxed_in": "r²SCAN", "starting_structure": "a calculated one from the Materials Project"}, "ground_state": {"method": "r²SCAN", "program": "dft", "energy_above_hull_meV_per_atom": 19, "magnetic_order": "none"}, "notes_on_the_results": {"notes": ["No value is given. In r²SCAN it has an imaginary harmonic phonon, of 3.6i meV at q = (0.5, 0.5, 0) in the reciprocal axes of the cell that is given. The crystal may distort, or be held by its atoms' own motion, or the functional may be wrong. A mode this small can also come from too few k-points. Over the two modes of that frequency, Ta has 71% of the atoms' mean square displacement and Se 29%. That displacement is 64% along b and 36% in the plane of a and c. Of the mean square motion between Ta and its nearest neighbours (Se), 8% is along the bonds and the rest across them. Spin–orbit coupling is left out, which may matter with Ta.", "The remaining notes are on the crystal's structure and ground state.", "Another structure of this formula, one built by analogy with a form of Nb₂Te₃, in space group C2/m, lies 6 meV per atom below the crystal."]}, "run_times": {"this_property": ["r²SCAN single point (10 atoms, 48 k-points): 8 s on 4 vCPUs (AMD EPYC).", "r²SCAN single point (10 atoms, 440 k-points): 15 s on 16 vCPUs (AMD EPYC).", "r²SCAN relaxation (10 atoms, 180 k-points, 7 steps): 17 s on 16 vCPUs (AMD EPYC).", "r²SCAN DFPT electron–phonon coupling with its ground state, Boltzmann resistivity and Eliashberg equations, stopped early after an imaginary phonon (10 atoms, 216 k-points, 8-point q-mesh): 2.9 min on 60 vCPUs (Intel Xeon).", "Together these used 3.0 vCPU-hours."]}}